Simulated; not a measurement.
{"formula": "BiGa3(BO3)4", "space_group": "R32", "property": "effective masses", "method": {"name": "r²SCAN without spin–orbit coupling or phonons, as the bare bands' conductivity masses, averaged over each edge's carriers at 300 K", "program": "The DFT code and BoltzTraP2 26.3.1", "known_error": "Without spin–orbit coupling, masses in compounds of Tl, Pb, Bi, Po or At can be far off, and in our tests on two lead chalcogenides were about four times the measured ones or more."}, "notes": ["A carrier's mass is the harmonic mean over directions.", "The distance to the next band is the least at one k-point, among the states within 0.1 eV of the edge.", "Spin–orbit coupling on its heavy atoms can change the masses markedly.", "Coordinates of k are in the reciprocal axes of the conventional cell.", "The remaining notes are on the crystal's structure and ground state.", "With spin–orbit coupling a gap in r²SCAN is usually too narrow, so it needn't be nearer the real one than the gap without."], "values": {"electron_mass_mₑ": 1.2, "electron_masses_by_direction_mₑ": {"in the ab plane": 1.1, "along c": 1.5}, "electron_density_of_states_mass_mₑ": 2.4, "effective_density_of_conduction_states_at_300_K_per_cm3": 9.6e+19, "conduction_bottom_at": "zone-boundary point k = (0.5, 0.5, 0)", "distance_to_the_next_conduction_band_eV": 0.55, "hole_mass_mₑ": 2.1, "hole_masses_by_direction_mₑ": {"in the ab plane": 1.6, "along c": 5.7}, "hole_density_of_states_mass_mₑ": 3.5, "effective_density_of_valence_states_at_300_K_per_cm3": 1.6e+20, "valence_top_at": "near k = (0, 1, 0.19)", "distance_to_the_next_valence_band_eV": 0.51}, "structure": {"cell": {"a": 9.512, "c": 7.479}, "sites": [["Bi", "3a", 0, 0, 0], ["Ga", "9d", 0.5529, 0, 0], ["B", "3b", 0, 0, 0.5], ["B", "9e", 0.4455, 0, 0.5], ["O", "9e", 0.5905, 0, 0.5], ["O", "9e", 0.8545, 0, 0.5], ["O", "18f", 0.0285, 0.2165, 0.1867]], "relaxed_in": "r²SCAN", "starting_structure": "a calculated one from the Alexandria database"}, "ground_state": {"method": "r²SCAN", "program": "dft", "energy_above_hull_meV_per_atom": 8, "magnetic_order": "none"}, "notes_on_the_results": {"notes": ["HSE06 puts the valence top near zone-boundary point k = (1, 0, 0), so the holes' masses may differ from these.", "The remaining notes are on the crystal's structure and ground state.", "Without spin–orbit coupling, a wide gap in r²SCAN of an oxide of Bi is typically within about 10% of the measured edge of absorption."]}, "run_times": {"this_property": ["r²SCAN single point with band energies, 2 runs (20 atoms, 54 k-points): 10 s (bands at 1 k-point) and 25 s (bands at 44 k-points) on 4 vCPUs (AMD EPYC).", "r²SCAN single point with band energies, 4 runs (20 atoms, 54 k-points): from 13 s (bands at 123 k-points) to 33 s (bands at 320 k-points) on 16 vCPUs (AMD EPYC), summing to 97 s.", "BoltzTraP2, band interpolation and Boltzmann transport (20 atoms, 4 bands, 358 irreducible k-points): 5 s on 4 vCPUs (AMD EPYC).", "Together these used 29 vCPU-minutes."]}}